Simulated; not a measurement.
{"formula": "Ni2PtAu", "space_group": "P4/mmm", "property": "Mössbauer parameters", "of": {"nucleus": "197Au"}, "method": {"name": "r²SCAN", "program": "dft", "known_error": "Those of linear gold(I) were 11 to 38% too small, and those of square-planar gold(III) up to 1.9 mm/s off, most of all where the measured one is near zero. These runs use the DFT code's usual PAW data, as the ground state did."}, "notes": ["The hyperfine field rests on the calculated magnetic order, leaves out its orbital and dipolar parts, which can be as large, and isn't given as a value. It has hardly been tested at this nucleus, and may be several times off.", "Spin–orbit coupling is left out, which can move the gradients at and beside Pt and Au. In our tests it moved some heavy elements' by next to nothing, and Bi's in Bi₂Se₃ by over half.", "The gradients are those of the magnetic state, whose order, uneven filling of the orbitals or slight distortion can give a site a gradient or an asymmetry that the structure's symmetry forbids.", "The remaining notes are on the crystal's structure and ground state.", "r²SCAN can give a metal moments that are too large, or that the real one lacks, and can choose the wrong order."], "caution": "The crystal's structure or ground state is in some doubt; see the notes after the results.", "structure": {"cell": {"a": 2.753, "c": 7.161}, "sites": [["Ni", "2g", 0, 0, 0.2396], ["Pt", "1c", 0.5, 0.5, 0], ["Au", "1d", 0.5, 0.5, 0.5]], "relaxed_in": "r²SCAN", "starting_structure": "a calculated one from the Alexandria database"}, "values": {"sites": {"Au": {"isomer_shift_mm_per_s": null, "quadrupole_splitting_mm_per_s": 0.68, "Vzz_1e21_V_per_m2": 6.4, "asymmetry": 0, "Vzz_axis": "along c", "contact_hyperfine_field_T": null}}}, "ground_state": {"method": "r²SCAN", "program": "dft", "energy_above_hull_meV_per_atom": 74, "magnetic_order": "ferromagnetic", "kind_of_order_is_decided_in_this_method": false}, "notes_on_the_results": {"notes": ["The parameters are for atoms at rest. Velocities are for the γ ray of 77.3 keV. The splitting has the sign of eQVzz, for the ground level's tabulated quadrupole moment Q of +547 mb (Stone, IAEA, INDC(NDS)-0833, 2021).", "At Au the isomer shift comes out as +1.76 mm/s.", "At Au the calculation gives a contact hyperfine field of −58.6 T, counted as positive along the crystal's net spin moment.", "By Löwdin's projections in the DFT code, Au's d orbitals hold 9.70 electrons, and dxy + dx²−y² − (dxz + dyz)/2 − dz² is 0.00, with z along the axis of Vzz. These counts move charge from anions to cations, so they compare only between sites with like neighbours, and to about 0.03 electron. A positive imbalance makes Vzz more positive, but uneven p orbitals, which aren't counted, often outweigh it.", "The isomer shift is against a source in Pt, from the density at the nucleus by a straight line that is fitted to the measured shifts of 12 sites. It misses those by nearly a fifth of their range, so the shift isn't given as a value.", "The remaining notes are on the crystal's structure and ground state.", "The magnetic order is undecided, since the lowest states are too close to rank with confidence."]}, "run_times": {"this_property": ["r²SCAN single point with electric field gradients (4 atoms, 17,600 k-points, spin-polarised): 91 s on 16 vCPUs (Intel Xeon).", "r²SCAN single point with electric field gradients on a coarser k-mesh as a check (4 atoms, 7,056 k-points, spin-polarised): 94 s on 4 vCPUs (Intel Xeon).", "r²SCAN single point (4 atoms, 3,888 k-points, spin-polarised): 2.2 min on 4 vCPUs (Intel Xeon).", "Together these used 39 vCPU-minutes."]}}